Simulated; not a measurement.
{"material": "amorphous La₀.₆Ta₀.₄O₁.₁₆N₀.₅ on 4H-SiC", "family": "amorphous insulators on GaN and silicon carbide", "design": {"channel": "4H-SiC", "host": "La", "guest": "Ta", "share": 0.4, "nitrogen": 0.3}, "what": "one periodic stack of amorphous La₀.₆Ta₀.₄O₁.₁₆N₀.₅ and 4H-SiC(0001), with two interfaces", "formula": "La21Ta14C120H24N21O47Si120", "method": "Quenched from the melt with the learned potential PET-MAD, and partly relaxed in r²SCAN with the channel's inner planes held. The barriers use this stack's line-up, HSE06 edges for the channel, and dielectric-dependent PBE0 edges for the vibrating glass. The channel is two mirrored halves, whose backs are capped with hydrogen and face each other across a gap.", "check_against_measurements": {"summary": "Barriers for holes were compared with 18 photoemission values from three groups, mostly of simple oxides on GaN. A change of insulator within one group's values was 0.63 eV off, against 1.03 eV for predicting no change, but among the metal oxides alone it was hardly better than predicting no change. Barriers for electrons failed the same check (1.6 eV off, no better than no change), and oxynitrides, the interface's own dipole and the other properties are unchecked.", "properties": {"barrier for holes": {"bar": "missed, with an error in a change of 0.63 eV, where 0.5 was allowed and predicting no change gives 1.03", "least_change_taken_as_resolved": "0.65 eV"}}, "failed": {"barrier for electrons": "an error in a change of 1.63 eV, against a bar of 0.50 and 1.60 for predicting no change"}}, "known_limit": "Against 12 measured cases on GaN and SiC, ten of this method's conduction edges were within about 0.8 eV, as often high as low. MgO's was about 3 eV too low, and that of an oxide of Al and Ti 1.5 eV too high. So a change in the barrier for electrons between insulators was no better than predicting none.", "caveats": ["By our own rule, a cell is partly crystallised if its cations' strongest Bragg peak is over half a perfect crystal's. Glassy ones have 0.15 to 0.4 of it, and some lie between.", "The hybrid's gaps of these glasses can miss those of real films by about 2 eV either way. Silica's is 9.9 eV against a measured 8.9 (Afanas'ev and Stesmans, 2000), and MgO's barriers on GaN are 2.3 eV for holes and 0.1 for electrons, against a measured 1.2 and 2.8 (Supardan and colleagues, 2019)."], "quench_ps": 13.8, "partly_crystallised": false, "strongest_bragg_peak_of_the_cations": 0.204, "barriers_ev": {"electrons": -0.604, "holes": 1.601}, "r2scan_gap_at_one_k_point_ev": 1.278, "largest_force_left_ev_angstrom": 0.057, "structure_from_learned_potential": {"lattice_angstrom": [[9.228, 5.328, 0.0], [-9.228, 5.328, 0.0], [0.0, 0.0, 45.841]], "sites_fractional": [["Si", 0.9991, 0.5015, 0.5965], ["Si", 0.1592, 0.8311, 0.5983], ["Si", 0.9973, 0.9998, 0.5981], ["Si", 0.1607, 0.3317, 0.5979], ["Si", 0.3303, 0.668, 0.5979], ["Si", 0.3272, 0.1678, 0.5984], ["Si", 0.4939, 0.5008, 0.5967], ["Si", 0.6631, 0.8371, 0.5992], ["Si", 0.4942, 0.0005, 0.5989], ["Si", 0.6666, 0.3337, 0.5962], ["Si", 0.8277, 0.6647, 0.5973], ["Si", 0.8327, 0.1656, 0.5981], ["C", 0.165, 0.6685, 0.5838], ["C", 0.3282, 0.0002, 0.585], ["C", 0.1629, 0.1672, 0.584], ["C", 0.3282, 0.499, 0.5843], ["C", 0.4974, 0.8357, 0.5847], ["C", 0.4973, 0.334, 0.5844], ["C", 0.6619, 0.668, 0.5847], ["C", 0.8305, 0.9991, 0.5842], ["C", 0.6637, 0.165, 0.5847], ["C", 0.8315, 0.5009, 0.5833], ["C", 0.9944, 0.8314, 0.5841], ["C", 0.9971, 0.3331, 0.5835], ["Si", 0.1666, 0.6673, 0.5429], ["Si", 0.3323, 0.9998, 0.5434], ["Si", 0.1659, 0.1667, 0.543], ["Si", 0.3322, 0.4996, 0.5429], ["Si", 0.4998, 0.8342, 0.5433], ["Si", 0.4992, 0.3333, 0.5429], ["Si", 0.6659, 0.6674, 0.5431], ["Si", 0.8328, 0.9998, 0.5432], ["Si", 0.6661, 0.1659, 0.5431], ["Si", 0.8333, 0.5004, 0.5425], ["Si", 0.999, 0.8329, 0.543], ["Si", 0.9996, 0.333, 0.5427], ["C", 0.1667, 0.5, 0.5293], ["C", 0.3333, 0.8333, 0.5293], ["C", 0.1667, 1.0, 0.5293], ["C", 0.3333, 0.3333, 0.5293], ["C", 0.5, 0.6667, 0.5293], ["C", 0.5, 0.1667, 0.5293], ["C", 0.6667, 0.5, 0.5293], ["C", 0.8333, 0.8333, 0.5293], ["C", 0.6667, 1.0, 0.5293], ["C", 0.8333, 0.3333, 0.5293], ["C", 0.0, 0.6667, 0.5293], ["C", 0.0, 0.1667, 0.5293], ["Si", 0.1667, 0.5, 0.488], ["Si", 0.3333, 0.8333, 0.488], ["Si", 0.1667, 1.0, 0.488], ["Si", 0.3333, 0.3333, 0.488], ["Si", 0.5, 0.6667, 0.488], ["Si", 0.5, 0.1667, 0.488], ["Si", 0.6667, 0.5, 0.488], ["Si", 0.8333, 0.8333, 0.488], ["Si", 0.6667, 1.0, 0.488], ["Si", 0.8333, 0.3333, 0.488], ["Si", 0.0, 0.6667, 0.488], ["Si", 0.0, 0.1667, 0.488], ["C", 0.1667, 0.6667, 0.4742], ["C", 0.3333, 0.0, 0.4742], ["C", 0.1667, 0.1667, 0.4742], ["C", 0.3333, 0.5, 0.4742], ["C", 0.5, 0.8333, 0.4742], ["C", 0.5, 0.3333, 0.4742], ["C", 0.6667, 0.6667, 0.4742], ["C", 0.8333, 0.0, 0.4742], ["C", 0.6667, 0.1667, 0.4742], ["C", 0.8333, 0.5, 0.4742], ["C", 0.0, 0.8333, 0.4742], ["C", 0.0, 0.3333, 0.4742], ["Si", 0.1667, 0.6667, 0.433], ["Si", 0.3333, 0.0, 0.433], ["Si", 0.1667, 0.1667, 0.433], ["Si", 0.3333, 0.5, 0.433], ["Si", 0.5, 0.8333, 0.433], ["Si", 0.5, 0.3333, 0.433], ["Si", 0.6667, 0.6667, 0.433], ["Si", 0.8333, 0.0, 0.433], ["Si", 0.6667, 0.1667, 0.433], ["Si", 0.8333, 0.5, 0.433], ["Si", 0.0, 0.8333, 0.433], ["Si", 0.0, 0.3333, 0.433], ["C", 1.0, 0.5, 0.4194], ["C", 0.1667, 0.8333, 0.4194], ["C", 0.0, 0.0, 0.4194], ["C", 0.1667, 0.3333, 0.4194], ["C", 0.3333, 0.6667, 0.4194], ["C", 0.3333, 0.1667, 0.4194], ["C", 0.5, 0.5, 0.4194], ["C", 0.6667, 0.8333, 0.4194], ["C", 0.5, 1.0, 0.4194], ["C", 0.6667, 0.3333, 0.4194], ["C", 0.8333, 0.6667, 0.4194], ["C", 0.8333, 0.1667, 0.4194], ["Si", 1.0, 0.5, 0.3781], ["Si", 0.1667, 0.8333, 0.3781], ["Si", 0.0, 0.0, 0.3781], ["Si", 0.1667, 0.3333, 0.3781], ["Si", 0.3333, 0.6667, 0.3781], ["Si", 0.3333, 0.1667, 0.3781], ["Si", 0.5, 0.5, 0.3781], ["Si", 0.6667, 0.8333, 0.3781], ["Si", 0.5, 1.0, 0.3781], ["Si", 0.6667, 0.3333, 0.3781], ["Si", 0.8333, 0.6667, 0.3781], ["Si", 0.8333, 0.1667, 0.3781], ["C", 0.1667, 0.6667, 0.3643], ["C", 0.3333, 0.0, 0.3643], ["C", 0.1667, 0.1667, 0.3643], ["C", 0.3333, 0.5, 0.3643], ["C", 0.5, 0.8333, 0.3643], ["C", 0.5, 0.3333, 0.3643], ["C", 0.6667, 0.6667, 0.3643], ["C", 0.8333, 0.0, 0.3643], ["C", 0.6667, 0.1667, 0.3643], ["C", 0.8333, 0.5, 0.3643], ["C", 0.0, 0.8333, 0.3643], ["C", 0.0, 0.3333, 0.3643], ["H", 0.1667, 0.6667, 0.341], ["H", 0.3333, 0.0, 0.341], ["H", 0.1667, 0.1667, 0.341], ["H", 0.3333, 0.5, 0.341], ["H", 0.5, 0.8333, 0.341], ["H", 0.5, 0.3333, 0.341], ["H", 0.6667, 0.6667, 0.341], ["H", 0.8333, 0.0, 0.341], ["H", 0.6667, 0.1667, 0.341], ["H", 0.8333, 0.5, 0.341], ["H", 0.0, 0.8333, 0.341], ["H", 0.0, 0.3333, 0.341], ["Si", 0.0033, 0.5075, 0.9994], ["Si", 0.1682, 0.8367, 0.9992], ["Si", 0.0088, 0.0043, 0.0009], ["Si", 0.1646, 0.3351, 0.9991], ["Si", 0.3326, 0.6644, 0.9995], ["Si", 0.3357, 0.1691, 0.9979], ["Si", 0.5039, 0.5006, 0.999], ["Si", 0.6632, 0.8326, 0.0], ["Si", 0.5018, 0.0022, 0.0006], ["Si", 0.6727, 0.3378, 0.9993], ["Si", 0.8348, 0.6713, 0.9983], ["Si", 0.8336, 0.1639, 0.999], ["C", 0.1694, 0.6702, 0.0135], ["C", 0.3343, 0.0027, 0.0129], ["C", 0.1722, 0.1727, 0.0134], ["C", 0.335, 0.4991, 0.0128], ["C", 0.4985, 0.8338, 0.0138], ["C", 0.5028, 0.3341, 0.0129], ["C", 0.6675, 0.6679, 0.013], ["C", 0.8351, 0.9991, 0.0131], ["C", 0.6697, 0.1687, 0.0132], ["C", 0.8358, 0.5049, 0.0132], ["C", 0.0015, 0.8341, 0.0137], ["C", 0.9984, 0.3353, 0.0126], ["Si", 0.1671, 0.6675, 0.0547], ["Si", 0.3331, 0.0006, 0.0545], ["Si", 0.1683, 0.1682, 0.0547], ["Si", 0.3337, 0.4995, 0.0544], ["Si", 0.4995, 0.8332, 0.0549], ["Si", 0.5002, 0.3332, 0.0544], ["Si", 0.667, 0.6667, 0.0546], ["Si", 0.8335, 0.9998, 0.0546], ["Si", 0.6675, 0.1673, 0.0547], ["Si", 0.8337, 0.501, 0.0546], ["Si", 1.0, 0.8329, 0.0547], ["Si", 0.9995, 0.3337, 0.0544], ["C", 0.1667, 0.5, 0.0685], ["C", 0.3333, 0.8333, 0.0685], ["C", 0.1667, 1.0, 0.0685], ["C", 0.3333, 0.3333, 0.0685], ["C", 0.5, 0.6667, 0.0685], ["C", 0.5, 0.1667, 0.0685], ["C", 0.6667, 0.5, 0.0685], ["C", 0.8333, 0.8333, 0.0685], ["C", 0.6667, 1.0, 0.0685], ["C", 0.8333, 0.3333, 0.0685], ["C", 0.0, 0.6667, 0.0685], ["C", 0.0, 0.1667, 0.0685], ["Si", 0.1667, 0.5, 0.1099], ["Si", 0.3333, 0.8333, 0.1099], ["Si", 0.1667, 1.0, 0.1099], ["Si", 0.3333, 0.3333, 0.1099], ["Si", 0.5, 0.6667, 0.1099], ["Si", 0.5, 0.1667, 0.1099], ["Si", 0.6667, 0.5, 0.1099], ["Si", 0.8333, 0.8333, 0.1099], ["Si", 0.6667, 1.0, 0.1099], ["Si", 0.8333, 0.3333, 0.1099], ["Si", 0.0, 0.6667, 0.1099], ["Si", 0.0, 0.1667, 0.1099], ["C", 0.1667, 0.6667, 0.1236], ["C", 0.3333, 0.0, 0.1236], ["C", 0.1667, 0.1667, 0.1236], ["C", 0.3333, 0.5, 0.1236], ["C", 0.5, 0.8333, 0.1236], ["C", 0.5, 0.3333, 0.1236], ["C", 0.6667, 0.6667, 0.1236], ["C", 0.8333, 0.0, 0.1236], ["C", 0.6667, 0.1667, 0.1236], ["C", 0.8333, 0.5, 0.1236], ["C", 0.0, 0.8333, 0.1236], ["C", 0.0, 0.3333, 0.1236], ["Si", 0.1667, 0.6667, 0.1648], ["Si", 0.3333, 0.0, 0.1648], ["Si", 0.1667, 0.1667, 0.1648], ["Si", 0.3333, 0.5, 0.1648], ["Si", 0.5, 0.8333, 0.1648], ["Si", 0.5, 0.3333, 0.1648], ["Si", 0.6667, 0.6667, 0.1648], ["Si", 0.8333, 0.0, 0.1648], ["Si", 0.6667, 0.1667, 0.1648], ["Si", 0.8333, 0.5, 0.1648], ["Si", 0.0, 0.8333, 0.1648], ["Si", 0.0, 0.3333, 0.1648], ["C", 1.0, 0.5, 0.1784], ["C", 0.1667, 0.8333, 0.1784], ["C", 0.0, 0.0, 0.1784], ["C", 0.1667, 0.3333, 0.1784], ["C", 0.3333, 0.6667, 0.1784], ["C", 0.3333, 0.1667, 0.1784], ["C", 0.5, 0.5, 0.1784], ["C", 0.6667, 0.8333, 0.1784], ["C", 0.5, 1.0, 0.1784], ["C", 0.6667, 0.3333, 0.1784], ["C", 0.8333, 0.6667, 0.1784], ["C", 0.8333, 0.1667, 0.1784], ["Si", 1.0, 0.5, 0.2197], ["Si", 0.1667, 0.8333, 0.2197], ["Si", 0.0, 0.0, 0.2197], ["Si", 0.1667, 0.3333, 0.2197], ["Si", 0.3333, 0.6667, 0.2197], ["Si", 0.3333, 0.1667, 0.2197], ["Si", 0.5, 0.5, 0.2197], ["Si", 0.6667, 0.8333, 0.2197], ["Si", 0.5, 1.0, 0.2197], ["Si", 0.6667, 0.3333, 0.2197], ["Si", 0.8333, 0.6667, 0.2197], ["Si", 0.8333, 0.1667, 0.2197], ["C", 0.1667, 0.6667, 0.2335], ["C", 0.3333, 0.0, 0.2335], ["C", 0.1667, 0.1667, 0.2335], ["C", 0.3333, 0.5, 0.2335], ["C", 0.5, 0.8333, 0.2335], ["C", 0.5, 0.3333, 0.2335], ["C", 0.6667, 0.6667, 0.2335], ["C", 0.8333, 0.0, 0.2335], ["C", 0.6667, 0.1667, 0.2335], ["C", 0.8333, 0.5, 0.2335], ["C", 0.0, 0.8333, 0.2335], ["C", 0.0, 0.3333, 0.2335], ["H", 0.1667, 0.6667, 0.2568], ["H", 0.3333, 0.0, 0.2568], ["H", 0.1667, 0.1667, 0.2568], ["H", 0.3333, 0.5, 0.2568], ["H", 0.5, 0.8333, 0.2568], ["H", 0.5, 0.3333, 0.2568], ["H", 0.6667, 0.6667, 0.2568], ["H", 0.8333, 0.0, 0.2568], ["H", 0.6667, 0.1667, 0.2568], ["H", 0.8333, 0.5, 0.2568], ["H", 0.0, 0.8333, 0.2568], ["H", 0.0, 0.3333, 0.2568], ["Ta", 0.3674, 0.0344, 0.7484], ["N", 0.6129, 0.8095, 0.7023], ["O", 0.4889, 0.0061, 0.6351], ["O", 0.1449, 0.8248, 0.6339], ["Ta", 0.514, 0.185, 0.9411], ["N", 0.0444, 0.5901, 0.8451], ["O", 0.4917, 0.4996, 0.6343], ["Ta", 0.0641, 0.4822, 0.8129], ["O", 0.515, 0.498, 0.9629], ["O", 0.9648, 0.5801, 0.7256], ["O", 0.3106, 0.9969, 0.8568], ["O", 0.6088, 0.6148, 0.9079], ["Ta", 0.066, 0.2555, 0.8684], ["N", 0.9993, 0.4999, 0.6339], ["La", 0.7907, 0.7799, 0.8745], ["N", 0.1939, 0.4628, 0.8899], ["La", 0.6883, 0.5848, 0.7994], ["O", 0.1606, 0.8948, 0.7458], ["O", 0.285, 0.2744, 0.8679], ["N", 0.8698, 0.0863, 0.7104], ["La", 0.4658, 0.8186, 0.9322], ["N", 0.0114, 0.5322, 0.9618], ["O", 0.4963, 0.3045, 0.6795], ["Ta", 0.6713, 0.1889, 0.7979], ["O", 0.7605, 0.8101, 0.8211], ["N", 0.5314, 0.3238, 0.9115], ["La", 0.9575, 0.3385, 0.932], ["N", 0.0079, 0.0865, 0.84], ["O", 0.6648, 0.8449, 0.6351], ["La", 0.4226, 0.5161, 0.8583], ["O", 0.5068, 0.0099, 0.9645], ["La", 0.3253, 0.4488, 0.7676], ["O", 0.4337, 0.5038, 0.7141], ["Ta", 0.8621, 0.0049, 0.8117], ["O", 0.1408, 0.2558, 0.7399], ["N", 0.7169, 0.5907, 0.6876], ["La", 0.3017, 0.9952, 0.6676], ["O", 0.6799, 0.5565, 0.8498], ["La", 0.8563, 0.9469, 0.9367], ["O", 0.7358, 0.2281, 0.7549], ["Ta", 0.0024, 0.0522, 0.7291], ["O", 0.4353, 0.4339, 0.8089], ["Ta", 0.6229, 0.463, 0.6554], ["O", 0.4092, 0.2244, 0.7536], ["La", 0.6494, 0.3455, 0.722], ["O", 0.5723, 0.6968, 0.7605], ["O", 0.0556, 0.1677, 0.9055], ["Ta", 0.6299, 0.6585, 0.7215], ["O", 0.331, 0.6555, 0.9642], ["N", 0.7069, 0.0475, 0.8147], ["La", 0.9889, 0.6419, 0.6718], ["O", 0.8948, 0.2664, 0.8744], ["O", 0.1198, 0.0545, 0.6955], ["La", 0.6514, 0.9539, 0.747], ["O", 0.8333, 0.1503, 0.9629], ["O", 0.3805, 0.728, 0.8596], ["N", 0.155, 0.3896, 0.8288], ["N", 0.6777, 0.3417, 0.9613], ["La", 0.2197, 0.9906, 0.9027], ["La", 0.6659, 0.0719, 0.6713], ["La", 0.3194, 0.1669, 0.8283], ["O", 0.4819, 0.014, 0.7776], ["O", 0.9374, 0.7054, 0.7868], ["O", 0.1506, 0.5266, 0.774], ["O", 0.978, 0.8458, 0.9074], ["O", 0.1393, 0.4231, 0.6873], ["O", 0.3201, 0.1739, 0.6338], ["La", 0.2578, 0.2886, 0.6757], ["O", 0.6497, 0.8314, 0.9643], ["La", 0.9822, 0.3594, 0.731], ["La", 0.3203, 0.362, 0.9301], ["N", 0.8347, 0.6728, 0.96], ["O", 0.1519, 0.3309, 0.6341], ["La", 0.3611, 0.6648, 0.6792], ["N", 0.3473, 0.1722, 0.9593], ["O", 0.4733, 0.0331, 0.9092], ["O", 0.7193, 0.5566, 0.7485], ["O", 0.671, 0.9047, 0.8893], ["La", 0.7786, 0.4145, 0.8646], ["La", 0.5363, 0.9878, 0.8625], ["O", 0.159, 0.8369, 0.9631], ["O", 0.999, 0.9949, 0.6333], ["Ta", 0.9774, 0.3438, 0.6562], ["Ta", 0.0089, 0.6782, 0.9388], ["N", 0.1795, 0.7407, 0.9076], ["O", 0.6743, 0.3469, 0.6323], ["N", 0.8416, 0.1694, 0.6355], ["O", 0.9102, 0.0313, 0.771], ["O", 0.0321, 0.0144, 0.9659], ["N", 0.8496, 0.5312, 0.9105], ["N", 0.8379, 0.331, 0.6861], ["N", 0.5747, 0.2296, 0.8269], ["Ta", 0.1891, 0.633, 0.8758], ["Ta", 0.6808, 0.5099, 0.9327], ["O", 0.8619, 0.3605, 0.8058], ["O", 0.3345, 0.667, 0.6328], ["O", 0.2245, 0.7666, 0.6869], ["O", 0.8095, 0.6483, 0.6336], ["Ta", 0.9594, 0.7268, 0.7474], ["La", 0.8385, 0.8684, 0.6674], ["N", 0.8767, 0.8293, 0.7273], ["O", 0.1518, 0.3359, 0.9632], ["N", 0.4731, 0.0456, 0.7153]]}, "structure_after_r2scan": {"lattice_angstrom": [[9.228, 5.328, 0.0], [-9.228, 5.328, 0.0], [0.0, 0.0, 45.841]], "sites_fractional": [["Si", 0.0005, 0.5004, 0.5968], ["Si", 0.1605, 0.8299, 0.5987], ["Si", 0.9992, 0.9995, 0.5984], ["Si", 0.1631, 0.3309, 0.5975], ["Si", 0.332, 0.6674, 0.5981], ["Si", 0.3286, 0.166, 0.5984], ["Si", 0.495, 0.4998, 0.5972], ["Si", 0.6649, 0.8359, 0.5994], ["Si", 0.4974, 0.9993, 0.599], ["Si", 0.6684, 0.3327, 0.5964], ["Si", 0.8294, 0.6636, 0.5973], ["Si", 0.8345, 0.1648, 0.598], ["C", 0.1662, 0.6677, 0.5841], ["C", 0.3301, 0.9989, 0.5854], ["C", 0.1646, 0.1661, 0.584], ["C", 0.3303, 0.4988, 0.5845], ["C", 0.4992, 0.8345, 0.5848], ["C", 0.4988, 0.3333, 0.5848], ["C", 0.663, 0.6667, 0.5851], ["C", 0.8321, 0.9982, 0.5843], ["C", 0.6655, 0.1646, 0.5848], ["C", 0.833, 0.5, 0.5835], ["C", 0.996, 0.831, 0.5844], ["C", 0.9989, 0.3326, 0.5835], ["Si", 0.1667, 0.6671, 0.543], ["Si", 0.3325, 0.9994, 0.5435], ["Si", 0.166, 0.1663, 0.543], ["Si", 0.3327, 0.4996, 0.5429], ["Si", 0.5001, 0.8339, 0.5434], ["Si", 0.4994, 0.3332, 0.543], ["Si", 0.666, 0.6671, 0.5432], ["Si", 0.833, 0.9995, 0.5432], ["Si", 0.6664, 0.1658, 0.5431], ["Si", 0.8337, 0.5003, 0.5425], ["Si", 0.9992, 0.8328, 0.5431], ["Si", 0.9998, 0.3329, 0.5427], ["C", 0.1667, 0.5, 0.5293], ["C", 0.3333, 0.8333, 0.5293], ["C", 0.1667, 1.0, 0.5293], ["C", 0.3333, 0.3333, 0.5293], ["C", 0.5, 0.6667, 0.5293], ["C", 0.5, 0.1667, 0.5293], ["C", 0.6667, 0.5, 0.5293], ["C", 0.8333, 0.8333, 0.5293], ["C", 0.6667, 1.0, 0.5293], ["C", 0.8333, 0.3333, 0.5293], ["C", 0.0, 0.6667, 0.5293], ["C", 0.0, 0.1667, 0.5293], ["Si", 0.1667, 0.5, 0.488], ["Si", 0.3333, 0.8333, 0.488], ["Si", 0.1667, 1.0, 0.488], ["Si", 0.3333, 0.3333, 0.488], ["Si", 0.5, 0.6667, 0.488], ["Si", 0.5, 0.1667, 0.488], ["Si", 0.6667, 0.5, 0.488], ["Si", 0.8333, 0.8333, 0.488], ["Si", 0.6667, 1.0, 0.488], ["Si", 0.8333, 0.3333, 0.488], ["Si", 0.0, 0.6667, 0.488], ["Si", 0.0, 0.1667, 0.488], ["C", 0.1667, 0.6667, 0.4742], ["C", 0.3333, 0.0, 0.4742], ["C", 0.1667, 0.1667, 0.4742], ["C", 0.3333, 0.5, 0.4742], ["C", 0.5, 0.8333, 0.4742], ["C", 0.5, 0.3333, 0.4742], ["C", 0.6667, 0.6667, 0.4742], ["C", 0.8333, 0.0, 0.4742], ["C", 0.6667, 0.1667, 0.4742], ["C", 0.8333, 0.5, 0.4742], ["C", 0.0, 0.8333, 0.4742], ["C", 0.0, 0.3333, 0.4742], ["Si", 0.1667, 0.6667, 0.433], ["Si", 0.3333, 0.0, 0.433], ["Si", 0.1667, 0.1667, 0.433], ["Si", 0.3333, 0.5, 0.433], ["Si", 0.5, 0.8333, 0.433], ["Si", 0.5, 0.3333, 0.433], ["Si", 0.6667, 0.6667, 0.433], ["Si", 0.8333, 0.0, 0.433], ["Si", 0.6667, 0.1667, 0.433], ["Si", 0.8333, 0.5, 0.433], ["Si", 0.0, 0.8333, 0.433], ["Si", 0.0, 0.3333, 0.433], ["C", 1.0, 0.5, 0.4194], ["C", 0.1667, 0.8333, 0.4194], ["C", 0.0, 0.0, 0.4194], ["C", 0.1667, 0.3333, 0.4194], ["C", 0.3333, 0.6667, 0.4194], ["C", 0.3333, 0.1667, 0.4194], ["C", 0.5, 0.5, 0.4194], ["C", 0.6667, 0.8333, 0.4194], ["C", 0.5, 1.0, 0.4194], ["C", 0.6667, 0.3333, 0.4194], ["C", 0.8333, 0.6667, 0.4194], ["C", 0.8333, 0.1667, 0.4194], ["Si", 1.0, 0.5, 0.3781], ["Si", 0.1667, 0.8333, 0.3781], ["Si", 0.0, 0.0, 0.3781], ["Si", 0.1667, 0.3333, 0.3781], ["Si", 0.3333, 0.6667, 0.3781], ["Si", 0.3333, 0.1667, 0.3781], ["Si", 0.5, 0.5, 0.3781], ["Si", 0.6667, 0.8333, 0.3781], ["Si", 0.5, 1.0, 0.3781], ["Si", 0.6667, 0.3333, 0.3781], ["Si", 0.8333, 0.6667, 0.3781], ["Si", 0.8333, 0.1667, 0.3781], ["C", 0.1667, 0.6667, 0.3643], ["C", 0.3333, 0.0, 0.3643], ["C", 0.1667, 0.1667, 0.3643], ["C", 0.3333, 0.5, 0.3643], ["C", 0.5, 0.8333, 0.3643], ["C", 0.5, 0.3333, 0.3643], ["C", 0.6667, 0.6667, 0.3643], ["C", 0.8333, 0.0, 0.3643], ["C", 0.6667, 0.1667, 0.3643], ["C", 0.8333, 0.5, 0.3643], ["C", 0.0, 0.8333, 0.3643], ["C", 0.0, 0.3333, 0.3643], ["H", 0.1667, 0.6667, 0.341], ["H", 0.3333, 0.0, 0.341], ["H", 0.1667, 0.1667, 0.341], ["H", 0.3333, 0.5, 0.341], ["H", 0.5, 0.8333, 0.341], ["H", 0.5, 0.3333, 0.341], ["H", 0.6667, 0.6667, 0.341], ["H", 0.8333, 0.0, 0.341], ["H", 0.6667, 0.1667, 0.341], ["H", 0.8333, 0.5, 0.341], ["H", 0.0, 0.8333, 0.341], ["H", 0.0, 0.3333, 0.341], ["Si", 0.0026, 0.5062, 0.0], ["Si", 0.167, 0.8347, 0.9997], ["Si", 0.0067, 0.0014, 0.0011], ["Si", 0.1666, 0.334, 0.9995], ["Si", 0.3328, 0.6637, 0.0002], ["Si", 0.3359, 0.166, 0.9983], ["Si", 0.5031, 0.4989, 0.9993], ["Si", 0.6657, 0.8326, 0.9999], ["Si", 0.5011, 0.9982, 0.0011], ["Si", 0.6714, 0.3355, 0.0002], ["Si", 0.8329, 0.6676, 0.999], ["Si", 0.8345, 0.1646, 0.9993], ["C", 0.1694, 0.6693, 0.0138], ["C", 0.334, 0.9999, 0.0132], ["C", 0.1715, 0.1699, 0.0134], ["C", 0.3352, 0.4982, 0.0132], ["C", 0.4999, 0.8319, 0.014], ["C", 0.502, 0.3326, 0.0132], ["C", 0.6669, 0.6668, 0.0131], ["C", 0.8353, 0.9993, 0.0133], ["C", 0.669, 0.1665, 0.0134], ["C", 0.835, 0.5025, 0.0138], ["C", 0.0003, 0.832, 0.0139], ["C", 0.9999, 0.3349, 0.0127], ["Si", 0.167, 0.6673, 0.0548], ["Si", 0.333, 0.9999, 0.0546], ["Si", 0.1684, 0.1678, 0.0546], ["Si", 0.3338, 0.4993, 0.0546], ["Si", 0.4998, 0.8328, 0.055], ["Si", 0.4998, 0.3329, 0.0545], ["Si", 0.6667, 0.6665, 0.0546], ["Si", 0.8334, 0.9998, 0.0546], ["Si", 0.6674, 0.1668, 0.0547], ["Si", 0.8335, 0.5006, 0.0548], ["Si", 0.9996, 0.8323, 0.0548], ["Si", 0.9997, 0.3336, 0.0544], ["C", 0.1667, 0.5, 0.0685], ["C", 0.3333, 0.8333, 0.0685], ["C", 0.1667, 1.0, 0.0685], ["C", 0.3333, 0.3333, 0.0685], ["C", 0.5, 0.6667, 0.0685], ["C", 0.5, 0.1667, 0.0685], ["C", 0.6667, 0.5, 0.0685], ["C", 0.8333, 0.8333, 0.0685], ["C", 0.6667, 1.0, 0.0685], ["C", 0.8333, 0.3333, 0.0685], ["C", 0.0, 0.6667, 0.0685], ["C", 0.0, 0.1667, 0.0685], ["Si", 0.1667, 0.5, 0.1099], ["Si", 0.3333, 0.8333, 0.1099], ["Si", 0.1667, 1.0, 0.1099], ["Si", 0.3333, 0.3333, 0.1099], ["Si", 0.5, 0.6667, 0.1099], ["Si", 0.5, 0.1667, 0.1099], ["Si", 0.6667, 0.5, 0.1099], ["Si", 0.8333, 0.8333, 0.1099], ["Si", 0.6667, 1.0, 0.1099], ["Si", 0.8333, 0.3333, 0.1099], ["Si", 0.0, 0.6667, 0.1099], ["Si", 0.0, 0.1667, 0.1099], ["C", 0.1667, 0.6667, 0.1236], ["C", 0.3333, 0.0, 0.1236], ["C", 0.1667, 0.1667, 0.1236], ["C", 0.3333, 0.5, 0.1236], ["C", 0.5, 0.8333, 0.1236], ["C", 0.5, 0.3333, 0.1236], ["C", 0.6667, 0.6667, 0.1236], ["C", 0.8333, 0.0, 0.1236], ["C", 0.6667, 0.1667, 0.1236], ["C", 0.8333, 0.5, 0.1236], ["C", 0.0, 0.8333, 0.1236], ["C", 0.0, 0.3333, 0.1236], ["Si", 0.1667, 0.6667, 0.1648], ["Si", 0.3333, 0.0, 0.1648], ["Si", 0.1667, 0.1667, 0.1648], ["Si", 0.3333, 0.5, 0.1648], ["Si", 0.5, 0.8333, 0.1648], ["Si", 0.5, 0.3333, 0.1648], ["Si", 0.6667, 0.6667, 0.1648], ["Si", 0.8333, 0.0, 0.1648], ["Si", 0.6667, 0.1667, 0.1648], ["Si", 0.8333, 0.5, 0.1648], ["Si", 0.0, 0.8333, 0.1648], ["Si", 0.0, 0.3333, 0.1648], ["C", 1.0, 0.5, 0.1784], ["C", 0.1667, 0.8333, 0.1784], ["C", 0.0, 0.0, 0.1784], ["C", 0.1667, 0.3333, 0.1784], ["C", 0.3333, 0.6667, 0.1784], ["C", 0.3333, 0.1667, 0.1784], ["C", 0.5, 0.5, 0.1784], ["C", 0.6667, 0.8333, 0.1784], ["C", 0.5, 1.0, 0.1784], ["C", 0.6667, 0.3333, 0.1784], ["C", 0.8333, 0.6667, 0.1784], ["C", 0.8333, 0.1667, 0.1784], ["Si", 1.0, 0.5, 0.2197], ["Si", 0.1667, 0.8333, 0.2197], ["Si", 0.0, 0.0, 0.2197], ["Si", 0.1667, 0.3333, 0.2197], ["Si", 0.3333, 0.6667, 0.2197], ["Si", 0.3333, 0.1667, 0.2197], ["Si", 0.5, 0.5, 0.2197], ["Si", 0.6667, 0.8333, 0.2197], ["Si", 0.5, 1.0, 0.2197], ["Si", 0.6667, 0.3333, 0.2197], ["Si", 0.8333, 0.6667, 0.2197], ["Si", 0.8333, 0.1667, 0.2197], ["C", 0.1667, 0.6667, 0.2335], ["C", 0.3333, 0.0, 0.2335], ["C", 0.1667, 0.1667, 0.2335], ["C", 0.3333, 0.5, 0.2335], ["C", 0.5, 0.8333, 0.2335], ["C", 0.5, 0.3333, 0.2335], ["C", 0.6667, 0.6667, 0.2335], ["C", 0.8333, 0.0, 0.2335], ["C", 0.6667, 0.1667, 0.2335], ["C", 0.8333, 0.5, 0.2335], ["C", 0.0, 0.8333, 0.2335], ["C", 0.0, 0.3333, 0.2335], ["H", 0.1667, 0.6667, 0.2568], ["H", 0.3333, 0.0, 0.2568], ["H", 0.1667, 0.1667, 0.2568], ["H", 0.3333, 0.5, 0.2568], ["H", 0.5, 0.8333, 0.2568], ["H", 0.5, 0.3333, 0.2568], ["H", 0.6667, 0.6667, 0.2568], ["H", 0.8333, 0.0, 0.2568], ["H", 0.6667, 0.1667, 0.2568], ["H", 0.8333, 0.5, 0.2568], ["H", 0.0, 0.8333, 0.2568], ["H", 0.0, 0.3333, 0.2568], ["Ta", 0.3861, 0.0217, 0.7477], ["N", 0.6261, 0.8019, 0.7028], ["O", 0.4981, 0.0041, 0.6353], ["O", 0.1466, 0.8234, 0.6345], ["Ta", 0.519, 0.1755, 0.9421], ["N", 0.0439, 0.5925, 0.8464], ["O", 0.4925, 0.4972, 0.6354], ["Ta", 0.0677, 0.4889, 0.8135], ["O", 0.5127, 0.4937, 0.9632], ["O", 0.9752, 0.5712, 0.725], ["O", 0.3176, 0.9953, 0.8583], ["O", 0.5887, 0.5892, 0.9074], ["Ta", 0.0785, 0.2603, 0.8689], ["N", 0.0018, 0.4973, 0.6343], ["La", 0.7981, 0.7556, 0.8771], ["N", 0.1972, 0.4629, 0.8922], ["La", 0.7002, 0.5835, 0.7993], ["O", 0.1774, 0.8821, 0.7483], ["O", 0.297, 0.2836, 0.8682], ["N", 0.89, 0.0813, 0.7109], ["La", 0.4705, 0.8034, 0.932], ["N", 0.0084, 0.5333, 0.9626], ["O", 0.5015, 0.3021, 0.6794], ["Ta", 0.6853, 0.1777, 0.7986], ["O", 0.7877, 0.8059, 0.824], ["N", 0.5353, 0.3091, 0.9116], ["La", 0.9794, 0.3509, 0.9328], ["N", 0.031, 0.0976, 0.84], ["O", 0.6685, 0.8426, 0.6355], ["La", 0.4338, 0.5218, 0.8583], ["O", 0.5056, 0.0002, 0.965], ["La", 0.3348, 0.4534, 0.768], ["O", 0.445, 0.5004, 0.7158], ["Ta", 0.8801, 0.9997, 0.813], ["O", 0.1503, 0.2454, 0.7435], ["N", 0.726, 0.5808, 0.6884], ["La", 0.3146, 0.9913, 0.6671], ["O", 0.6796, 0.5392, 0.8496], ["La", 0.8653, 0.9716, 0.935], ["O", 0.7558, 0.2289, 0.7562], ["Ta", 0.0204, 0.0448, 0.7298], ["O", 0.4433, 0.433, 0.8084], ["Ta", 0.6287, 0.4615, 0.6552], ["O", 0.4314, 0.2101, 0.7542], ["La", 0.6587, 0.3378, 0.7214], ["O", 0.5892, 0.694, 0.7617], ["O", 0.075, 0.1706, 0.9058], ["Ta", 0.6427, 0.6499, 0.7224], ["O", 0.3314, 0.656, 0.9649], ["N", 0.7236, 0.0397, 0.8163], ["La", 0.9997, 0.6395, 0.6718], ["O", 0.9007, 0.2582, 0.8776], ["O", 0.1443, 0.0521, 0.6971], ["La", 0.6732, 0.9484, 0.7471], ["O", 0.8391, 0.1592, 0.963], ["O", 0.3872, 0.7287, 0.861], ["N", 0.1616, 0.4054, 0.8316], ["N", 0.6759, 0.3381, 0.9622], ["La", 0.2286, 0.9838, 0.9045], ["La", 0.6771, 0.0608, 0.6715], ["La", 0.3278, 0.1628, 0.8296], ["O", 0.5015, 0.9987, 0.7764], ["O", 0.9508, 0.678, 0.7872], ["O", 0.1576, 0.5246, 0.7744], ["O", 0.9854, 0.8493, 0.91], ["O", 0.1478, 0.4186, 0.6873], ["O", 0.3223, 0.1699, 0.6341], ["La", 0.264, 0.2818, 0.6742], ["O", 0.6598, 0.8359, 0.964], ["La", 0.9959, 0.3523, 0.7308], ["La", 0.3248, 0.352, 0.929], ["N", 0.8291, 0.6609, 0.9607], ["O", 0.1562, 0.3294, 0.6338], ["La", 0.374, 0.6617, 0.679], ["N", 0.3519, 0.165, 0.9597], ["O", 0.489, 0.0236, 0.9097], ["O", 0.7266, 0.5453, 0.749], ["O", 0.6823, 0.8888, 0.89], ["La", 0.779, 0.4001, 0.8647], ["La", 0.5499, 0.9832, 0.8632], ["O", 0.1549, 0.8338, 0.9635], ["O", 0.0025, 0.9966, 0.6338], ["Ta", 0.9836, 0.3405, 0.6557], ["Ta", 0.0032, 0.6779, 0.9393], ["N", 0.1799, 0.7334, 0.908], ["O", 0.6787, 0.3439, 0.6326], ["N", 0.8468, 0.1678, 0.6355], ["O", 0.925, 0.0197, 0.7722], ["O", 0.0249, 0.0069, 0.9661], ["N", 0.8471, 0.5377, 0.9096], ["N", 0.8466, 0.3212, 0.6865], ["N", 0.5809, 0.2107, 0.8273], ["Ta", 0.1926, 0.6304, 0.8759], ["Ta", 0.6761, 0.4967, 0.9334], ["O", 0.8681, 0.3489, 0.8102], ["O", 0.3356, 0.6666, 0.6331], ["O", 0.2357, 0.7622, 0.6876], ["O", 0.8113, 0.6458, 0.6338], ["Ta", 0.9775, 0.7172, 0.7481], ["La", 0.8435, 0.8593, 0.6669], ["N", 0.8915, 0.8211, 0.7293], ["O", 0.1603, 0.3364, 0.9635], ["N", 0.4937, 0.0392, 0.7142]]}, "definitions": "The barrier for holes is the channel's valence edge less the insulator's, and that for electrons is the insulator's conduction edge less the channel's. By our own rule, the glass's valence edge passes over one filled level for every 20 anions, which in oxides usually puts it 0.2 to 0.7 eV under the highest, and with nitrogen can put it further. Its conduction edge passes over up to as many empty levels that are spread over fewer than ten atoms.", "run_times": ["r²SCAN and HSE06 on the channel's crystal (8 atoms): 8 s on 16 vCPUs (Intel Xeon).", "melt, quench and vibrations of the glass with PET-MAD, 6 runs (93 atoms): 673 to 1,514 s each on 4 vCPUs (AMD EPYC, Intel Xeon).", "r²SCAN relaxation of the glass in the DFT code, 6 runs (93 atoms): 233 to 948 s each on 16 vCPUs (Intel Xeon).", "levels of the glass in the DFT code, once with HSE06 and twice with dielectric-dependent PBE0, 6 runs (93 atoms): 423 to 927 s each on 16 vCPUs (Intel Xeon).", "melt and quench of the insulator on the channel with PET-MAD, 10 runs (271 atoms): 993 to 2,870 s each on 16 vCPUs (AMD EPYC).", "r²SCAN relaxation of the stack in the DFT code, 10 runs (367 atoms): 257 to 875 s each on 16 vCPUs (Intel Xeon)."]}